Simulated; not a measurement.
{"formula": "Mg4Pt2Au3", "space_group": "C2/m", "property": "orbital make-up of the electronic states", "method": {"name": "r²SCAN, with Löwdin's projections of the states", "program": "our DFT code", "known_error": "In our tests on 61 crystals, our DFT code and VASP agreed within 0.05 eV on a centre and 1 point on a share nine times in ten, but another choice of orbitals often changes a share by 10 to 60% of itself, and typically moves a centre by 0.1 eV, or by 0.3 for an early metal's d and 0.7 for a metal's p."}, "notes": ["Our DFT code projects the states on free atoms' orbitals, made orthogonal by Löwdin's method, and our own script averages over energy, so counts and shares are approximate.", "A shell's centre is the mean energy of the middle 80% of its filled states, over all its element's atoms, and its marks are the means around their 10% and 90% points. Its count includes its share of the bonds, so a formally empty shell has one too.", "Energies are from the Fermi level, and states are counted down to −12 eV. A shell may have gaps between its marks, so its centre is a mean and needn't be a level. Weight in a distant band can pull a mark far out, and the centre too.", "Densities of states are of both spins, and are converged to about 5%, except beside narrow peaks and in dips. Those at the Fermi level are averaged over about 0.1 eV, so beside a steep edge they take in its tail.", "These states are calculated without spin–orbit coupling, which would split Au 5d and Pt 5d."], "caution": "Some of these results are doubtful; see the notes after them.", "structure": {"cell": {"a": 8.599, "b": 4.115, "c": 8.612, "beta": 102.11}, "sites": [["Mg", "4i", 0.0163, 0, 0.3316], ["Mg", "4i", 0.3365, 0, 0.1105], ["Pt", "4i", 0.3265, 0, 0.7879], ["Au", "2a", 0, 0, 0], ["Au", "4i", 0.3375, 0, 0.4316]], "relaxed_in": "r²SCAN", "starting_structure": "a calculated one from the Alexandria database"}, "values": {"filled_shells": {"Pt 5d": {"electrons_per_atom": 9.4, "centre_eV": -3.1, "lower_mark_eV": -5.3, "upper_mark_eV": -1.9}, "Au 5d": {"electrons_per_atom": 9.8, "centre_eV": -5.02, "lower_mark_eV": -6.1, "upper_mark_eV": -3.0}}, "states_at_the_fermi_level_per_eV_per_atom": 0.24, "mean_states_per_eV_per_atom_in_ranges_from_the_fermi_level": {"−1.5 to 0 eV": 0.31, "−0.3 to 0 eV": 0.24, "0 to 0.3 eV": 0.24, "0 to 1.5 eV": 0.26}, "shares_at_the_fermi_level_percent": {"Pt 5d": 15, "Au 5d": 7, "the rest": 78}, "states_at_the_fermi_level_per_eV_per_atom_of_its_element": {"Pt 5d": 0.16, "Au 5d": 0.048}}, "ground_state": {"method": "r²SCAN", "program": "our DFT code", "energy_above_hull_meV_per_atom": 47, "magnetic_order": "none"}, "notes_on_the_results": {"notes": ["Within 1.5 eV of the Fermi level the density of states, per eV and atom and averaged over about 0.1 eV, is highest (0.39) at −1.20 eV. Within 1.5 eV of the Fermi level it is lowest (0.24) at the Fermi level.", "The rest of the states lies in shells that aren't named, such as most elements' outer s, or in no orbital, as between the atoms. At the Fermi level it is so large that the named shells are a poor description. Most metals' empty p shells aren't projected on, so their neighbours' counts and shares take in part of that weight."]}, "run_times": {"this_property": ["Our DFT code, r²SCAN single point with density of states (9 atoms, 500 k-points, 2,592-point k-mesh for the density of states): 36 s on 16 vCPUs (AMD EPYC)."]}}